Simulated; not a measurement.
{"formula": "CdBeSe2", "space_group": "Pna2_1", "property": "point defect", "of": {"defect": "N on Se's site", "site": ["Se", "4a", 0.0534, 0.5982, 0.6575]}, "method": {"name": "r²SCAN supercell at one k-point, searched from several starting structures in PBEsol, corrected for its size, and set against HSE06's band edges", "program": "VASP 6.6.1, with our DFT code for the band edges and the permittivity, and pydefect 0.10.1 for the correction", "known_error": "Twenty-four acceptors' levels were 0.26 eV from measured ones on average, and mostly too deep; formation energies were 0.5 eV off for Schottky and Frenkel pairs, nearly all in halides, and a like calculation of neutral oxygen vacancies was 0.8 eV off."}, "notes": ["Charges from +1 to −1 were calculated, in a supercell of 64 atoms whose images lie 12.4 Å apart. There, at one mean-value k-point, away from Γ, VASP relaxed eleven defect structures with PBEsol, and then, with r²SCAN, the best at each charge that the defect held. A relaxation stops, often at its first step in the second functional, once it is predicted to gain under 4 meV more in the first or 8 meV in the second, and that gain is counted. One that runs out of steps may have up to 50 meV left. The size correction (after Kumagai and Oba) uses a static permittivity of 9.0 to 9.7 by axis. Of two sites it is on the one that is lowest at a charge of −1, by 0.04 eV in PBEsol. Its other charges were started only there, and on another site its levels may differ.", "N₂ is taken as no richer than at 1000 K and 1 bar, and all else is at 0 K.", "The remaining notes are on the crystal's structure and ground state.", "The gap in r²SCAN is typically 20 to 30% too narrow, by our tests."], "caution": "Some of these results are doubtful; see the notes after them.", "values": {"host_band_gap_eV": 2.81, "stable_charges": [1, -1], "transition_levels": [{"charges": "+1/-1", "above_valence_band_eV": 0.2, "below_conduction_band_eV": 2.62}], "formation_energy_with_fermi_level_at_valence_band_top_eV": {"+1": 3.14, "-1": 3.54}, "formation_energy_with_fermi_level_in_mid_gap_eV": 2.13, "growth_for_these_energies": {"favours_the_defect": "most", "chemical_potentials_from_elements_at_0_K_eV": {"N": -1.03, "Se": -0.53}, "in_equilibrium_with": ["the phases into which the crystal would decompose, in its place", "N₂ gas at 1000 K and 1 bar", "solid BeSe from the Materials Project", "solid Be₃N₂ from the Materials Project"]}}, "structure": {"cell": {"a": 6.785, "b": 8.032, "c": 6.525}, "sites": [["Cd", "4a", 0.0887, 0.1227, 0], ["Be", "4a", 0.0719, 0.6258, 0.0014], ["Se", "4a", 0.0534, 0.5982, 0.6575], ["Se", "4a", 0.109, 0.1518, 0.5961]], "relaxed_in": "r²SCAN", "starting_structure": "a calculated one from the Alexandria database"}, "ground_state": {"method": "r²SCAN", "program": "our DFT code", "energy_above_hull_meV_per_atom": 26, "magnetic_order": "none"}, "notes_on_the_results": {"notes": ["Aligned by the mean electrostatic potential, HSE06's valence-band top lies 0.30 eV below r²SCAN's, and its conduction-band bottom 0.13 eV above r²SCAN's, whose gap is 2.39 eV with the supercell's settings. Unless it is said below, a deep level stays put while those edges move, so its depth changes by that edge's shift.", "The level (+1/−1) takes more than one electron at once (negative U), and there the charge 0 lies 0.10 eV higher by a hydrogen-like estimate.", "At a charge of −1, it has 2 Be at 1.63 Å and 2 Cd at 2.25 Å, where Se had 2 Be at 2.25 Å and 2 Cd at 2.65 Å. At a charge of +1, it has 2 Be at 1.66 Å, 1 Se at 2.00 Å and 1 Cd at 2.33 Å, where Se had 2 Be at 2.25 Å and 2 Cd at 2.65 Å (of which 1 Cd is now 4.31 Å away), and lies 1.1 Å off the site, and one Be atom has moved 1.0 Å off its site.", "These energies put the crystal 26 meV per atom above its competing phases of other formulas, which is within the functional's error, so it is taken as level with them, which narrows the chemical potentials' range or fixes them.", "Only the nearest neighbours are listed, so longer bonds may be left out. HSE06 often makes so wide a gap too narrow, by a few tenths of an eV or, in the widest, by over 2 eV, so levels may lie further from one edge or both than is given, and one just inside the true gap may be missed. The edges' error also passes into the formation energies of charged states, and of those with a shallow or localised carrier."]}, "run_times": {"this_property": ["Our DFT code, r²SCAN single point (16 atoms, 36 k-points): 16 s on 4 vCPUs (AMD EPYC).", "Our DFT code, HSE06 single point (16 atoms, 36 k-points): 1.8 min on 16 vCPUs (AMD EPYC).", "Our DFT code, r²SCAN single point with band energies (16 atoms, 54 k-points, bands at 4 k-points): 22 s on 4 vCPUs (AMD EPYC).", "Our DFT code, r²SCAN DFPT Γ-point phonons, permittivity and Born charges with their ground state (16 atoms, 48 k-points, further k-points of its own for the field's response): 2.9 min on 16 vCPUs (AMD EPYC).", "pydefect, finite-size charge corrections, 10 runs: 1 to 2 s each on 4 vCPUs (AMD EPYC), summing to 19 s.", "Its runs, timed or not, include those on the perfect crystal, and any on an element, but not those behind its hull of competing phases."]}}